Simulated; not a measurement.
{"material": "amorphous SiO₂/largely crystalline HfO₂ with an oxide layer of 50% Ga and 50% Sc", "family": "dipole layers between amorphous silica and largely crystalline hafnia", "design": {"dopant": "Ga", "codopant": "Sc", "share": 50}, "added_cations_1e14_per_cm2": {"Ga": 3.63, "Sc": 3.63}, "method": "Learned potentials made this structure. NEP89 quenched the two films, and PET-MAD relaxed them, and then, with every mass set to 25 u, melted the middle of the stack at 5000 K, held it at 3200 K for 4.5 ps, cooled it to 1400 K in 9 ps and then to 100 K, and relaxed it. r²SCAN at 500 eV (PAW, Γ point, dipole correction) then relaxed it for up to 12 steps, towards 0.12 eV/Å. Atoms tagged 0 stayed where the potentials put them, and those tagged 2 moved as one body. The undoped stacks' and crystalline oxides' values were calculated beforehand in the DFT code, with the same PAW files. A threshold shift is the vacuum step of a blank, which is the same stack with a layer of HfO₂, less this stack's.", "check_against_measurements": "This method missed its check: for six elements, differences between mean shifts were 0.32 V off, where 0.25 was allowed and predicting no change gives 0.44. That supports a large change's direction, and not its size. The other quantities are unchecked. No measured shift was compared for Ga. Measured with Sc alone, in other stacks: −0.05 V for a whole film of its oxide, with fixed charge taken out (Adachi et al., ECS Transactions 11(4), 157, 2007).", "limits": "There is no silicon channel, gate metal or fixed charge, and the layer was put at the interface by hand. The potentials have no explicit long-range electrostatics. PET-MAD's energies favour large dipoles more than r²SCAN's do, so it probably exaggerates differences between layers. The slab's free faces can set its gap. The melt's height is fixed by an assumed volume for each oxide, which the added thickness mostly repeats.", "note": "This is one small glass. Its step scatters from glass to glass by 0.6 to 1.2 V, depending on the layer, so only the mean of many is a prediction. A state's shares are as the DFT code divides it among the atoms, and another division would give other shares.", "zero_of_the_shifts": "The blank only adds HfO₂ to HfO₂, which should shift nothing, yet its vacuum step lies 0.26 ± 0.05 V from that of the stack with no layer, for an unknown cause. So the zero of these shifts is unsure by about that much, and those from the blank were mostly more negative than the measured ones. This layer's mean shift is negative from the blank and positive from the stack with no layer, so the calculation doesn't show which way it moves a threshold.", "threshold_shift_of_all_cells_V": {"mean": -0.052, "standard_error": 0.061, "cells": 126, "mean_from_the_stack_with_no_layer": 0.207}, "r2SCAN": {"vacuum_step_hafnia_less_silica_eV": -1.831, "slab_gap_eV": 4.182, "highest_filled_state_shares": {"O": 0.95, "Si": 0.02, "Hf": 0.02, "Sc": 0.01, "Ga": 0.0}, "lowest_empty_state_shares": {"O": 0.45, "Si": 0.02, "Hf": 0.08, "Sc": 0.29, "Ga": 0.16}, "threshold_shift_V": 0.238, "largest_force_left_eV_per_angstrom": 0.088, "dopants": {"Ga": {"effective_coordination_number": 4.38, "oxygen_bond_angstrom": 1.898, "share_of_its_oxygens_on_Si": 0.31, "share_of_its_oxygens_on_Hf": 0.69}, "Sc": {"effective_coordination_number": 4.46, "oxygen_bond_angstrom": 2.053, "share_of_its_oxygens_on_Si": 0.41, "share_of_its_oxygens_on_Hf": 0.59}}, "Si_O_Si_bridges": 42, "oxygens_on_one_Si": 12, "O_O_bonds": 0}, "structure_from_the_learned_potentials": {"cell_angstrom": [10.5, 10.5, 28.0], "elements": "O O O Si O Si O Si O O O Si Si O Si O Si O O Si O O O Si Si O O O Si Si O Si O Si O Si O Si O Si O O Si O Si O O O O Si O O O O O O O O O O Si O Si O Si O O O O O Si O O O O O Hf O Hf Hf Hf Hf O O O O Hf O O Hf O O Hf O O Hf O O Hf O O O Hf O O O O Hf O Hf Hf O O O Hf O Hf O Hf O Hf O O Hf O O O O O O O O O O Hf Hf O Hf O Hf O O Hf O Sc O Ga O O O O O Sc Sc O Ga Ga Sc O O Ga O O O", "tags": "00010110010111000001011011011100011010101001101101001010110000110101000111112111221121212222221222112111212122122211121211122221211211212212211211111111111111111111", "positions_angstrom": [[5.747, 2.725, 7.448], [1.735, 3.892, 5.479], [0.318, 4.396, 7.626], [6.359, 2.962, 8.968], [6.294, 5.914, 7.308], [3.83, 1.202, 12.455], [1.506, 3.916, 9.982], [0.259, 4.372, 5.998], [9.318, 0.576, 5.217], [6.466, 4.19, 15.022], [5.131, 6.697, 5.212], [9.344, 9.069, 11.033], [0.493, 4.923, 9.177], [8.737, 2.7, 11.529], [8.843, 1.992, 5.878], [10.344, 5.91, 5.595], [7.461, 5.685, 8.41], [9.013, 8.357, 5.857], [1.593, 8.544, 7.581], [6.642, 7.931, 10.246], [6.5, 4.325, 5.257], [5.598, 8.891, 9.478], [8.617, 0.051, 11.411], [5.953, 2.95, 5.859], [1.363, 8.083, 9.16], [6.014, 7.885, 11.735], [3.918, 0.04, 8.444], [9.566, 4.903, 10.04], [1.849, 1.175, 15.018], [4.144, 8.942, 8.783], [9.634, 3.344, 5.388], [9.035, 6.769, 6.059], [1.346, 0.962, 8.25], [2.079, 3.242, 11.37], [4.538, 10.216, 12.292], [6.416, 5.857, 5.678], [0.224, 8.865, 10.096], [2.049, 9.017, 6.099], [5.282, 3.47, 10.048], [10.226, 0.905, 8.281], [6.829, 6.431, 9.69], [4.352, 7.884, 7.551], [3.193, 3.701, 6.207], [1.038, 6.476, 9.193], [8.823, 4.367, 11.397], [0.735, 9.336, 5.241], [2.885, 8.411, 9.722], [7.331, 4.777, 11.863], [9.304, 1.963, 7.447], [5.168, 8.767, 12.82], [8.743, 6.346, 7.632], [9.842, 10.011, 7.554], [2.198, 2.524, 15.856], [4.4, 3.028, 5.294], [8.152, 8.47, 10.117], [3.531, 5.275, 6.688], [5.136, 2.18, 12.792], [0.966, 2.756, 12.377], [7.236, 1.981, 5.542], [2.794, 10.474, 6.206], [9.833, 9.723, 5.954], [7.792, 6.409, 5.104], [8.503, 1.418, 10.55], [7.195, 1.673, 9.619], [3.943, 6.858, 6.314], [9.898, 1.274, 9.774], [7.516, 4.09, 8.727], [9.466, 8.434, 12.497], [2.828, 7.73, 5.501], [3.059, 2.506, 7.329], [2.815, 0.906, 7.559], [8.223, 1.57, 14.164], [8.306, 6.464, 14.228], [10.317, 2.015, 17.074], [9.416, 7.991, 19.229], [0.437, 10.122, 18.197], [0.714, 5.649, 22.466], [6.033, 2.95, 19.261], [9.525, 3.992, 17.372], [2.223, 9.256, 17.469], [2.464, 8.313, 21.361], [7.712, 5.65, 22.466], [0.69, 7.778, 17.218], [6.089, 8.085, 19.252], [7.714, 6.902, 20.882], [9.763, 4.054, 15.212], [9.463, 8.313, 21.364], [5.745, 5.736, 18.146], [7.711, 4.178, 21.078], [5.96, 3.062, 21.368], [0.712, 9.428, 21.078], [9.461, 4.502, 22.893], [7.714, 0.397, 22.472], [7.711, 1.651, 20.89], [4.028, 7.827, 13.46], [0.713, 0.396, 22.472], [5.967, 9.75, 22.893], [2.463, 4.5, 22.895], [7.774, 6.661, 18.675], [1.256, 6.164, 13.915], [7.715, 9.431, 21.075], [9.557, 5.468, 18.934], [4.304, 7.046, 18.739], [6.685, 0.334, 15.919], [5.958, 1.694, 22.844], [8.349, 0.023, 17.895], [2.461, 6.942, 22.833], [0.851, 6.462, 18.713], [5.962, 6.945, 22.836], [4.211, 5.649, 22.464], [0.82, 1.484, 18.742], [4.209, 4.176, 21.076], [9.461, 9.748, 22.896], [9.464, 1.692, 22.844], [2.708, 4.199, 16.817], [6.437, 9.287, 13.766], [8.929, 0.909, 15.961], [2.46, 1.69, 22.847], [6.273, 4.123, 16.929], [5.96, 4.504, 22.89], [4.225, 1.826, 18.783], [7.952, 5.238, 17.142], [7.774, 8.014, 17.193], [2.46, 3.059, 21.371], [0.712, 6.901, 20.881], [4.213, 6.902, 20.88], [2.465, 9.747, 22.891], [2.382, 2.863, 19.149], [9.465, 6.943, 22.838], [5.767, 0.478, 18.62], [2.421, 8.045, 19.255], [0.712, 1.649, 20.889], [4.238, 8.526, 17.332], [0.254, 1.212, 14.629], [9.461, 3.062, 21.37], [3.204, 5.97, 13.615], [4.21, 1.65, 20.889], [5.965, 8.313, 21.362], [3.503, 5.291, 15.415], [4.215, 0.397, 22.471], [4.217, 9.429, 21.077], [9.446, 2.66, 19.252], [7.544, 1.571, 18.85], [0.713, 4.176, 21.079], [6.407, 0.89, 14.114], [5.162, 5.346, 12.97], [6.907, 5.296, 13.643], [0.834, 4.83, 17.293], [9.764, 4.681, 12.644], [2.86, 1.112, 13.728], [9.327, 9.476, 15.623], [2.148, 10.306, 15.816], [6.258, 9.404, 17.45], [8.391, 8.47, 14.131], [4.441, 3.147, 17.245], [9.531, 8.926, 17.571], [10.061, 5.604, 14.212], [9.92, 2.713, 13.547], [2.767, 0.464, 18.466], [7.746, 2.633, 17.107], [5.039, 3.903, 11.801], [3.111, 4.361, 12.052], [3.075, 1.901, 11.186], [2.855, 5.675, 18.356]]}, "structure_after_r2SCAN": {"cell_angstrom": [10.5, 10.5, 28.0], "elements": "O O O Si O Si O Si O O O Si Si O Si O Si O O Si O O O Si Si O O O Si Si O Si O Si O Si O Si O Si O O Si O Si O O O O Si O O O O O O O O O O Si O Si O Si O O O O O Si O O O O O Hf O Hf Hf Hf Hf O O O O Hf O O Hf O O Hf O O Hf O O Hf O O O Hf O O O O Hf O Hf Hf O O O Hf O Hf O Hf O Hf O O Hf O O O O O O O O O O Hf Hf O Hf O Hf O O Hf O Sc O Ga O O O O O Sc Sc O Ga Ga Sc O O Ga O O O", "tags": "00010110010111000001011011011100011010101001101101001010110000110101000111112111221121212222221222112111212122122211121211122221211211212212211211111111111111111111", "positions_angstrom": [[5.747, 2.725, 7.448], [1.735, 3.892, 5.479], [0.318, 4.396, 7.626], [6.366, 2.974, 8.955], [6.294, 5.914, 7.308], [4.133, 1.268, 12.294], [1.73, 3.99, 9.865], [0.259, 4.372, 5.998], [9.318, 0.576, 5.217], [6.811, 4.146, 14.895], [5.131, 6.697, 5.212], [9.378, 9.104, 10.999], [0.614, 4.938, 9.138], [8.823, 2.715, 11.488], [8.843, 1.992, 5.878], [10.344, 5.91, 5.595], [7.461, 5.685, 8.41], [9.013, 8.357, 5.857], [1.593, 8.544, 7.581], [6.721, 7.973, 10.194], [6.5, 4.325, 5.257], [5.633, 8.903, 9.453], [8.577, 0.06, 11.412], [5.953, 2.95, 5.859], [1.397, 8.108, 9.163], [6.19, 7.924, 11.71], [3.918, 0.04, 8.444], [9.691, 4.857, 9.969], [2.213, 1.236, 14.872], [4.169, 8.948, 8.776], [9.634, 3.344, 5.388], [9.035, 6.769, 6.059], [1.346, 0.962, 8.25], [2.325, 3.27, 11.223], [4.819, 10.27, 12.193], [6.416, 5.857, 5.678], [0.274, 8.912, 10.087], [2.049, 9.017, 6.099], [5.312, 3.568, 10.0], [10.226, 0.905, 8.281], [6.87, 6.458, 9.682], [4.352, 7.884, 7.551], [3.193, 3.701, 6.207], [1.086, 6.504, 9.177], [8.972, 4.366, 11.33], [0.735, 9.336, 5.241], [2.919, 8.422, 9.722], [7.506, 4.843, 11.778], [9.304, 1.963, 7.447], [5.378, 8.824, 12.791], [8.743, 6.346, 7.632], [9.842, 10.011, 7.554], [2.604, 2.541, 15.754], [4.4, 3.028, 5.294], [8.225, 8.52, 10.022], [3.531, 5.275, 6.688], [5.447, 2.23, 12.646], [1.156, 2.708, 12.115], [7.236, 1.981, 5.542], [2.794, 10.474, 6.206], [9.833, 9.723, 5.954], [7.792, 6.409, 5.104], [8.502, 1.426, 10.547], [7.183, 1.69, 9.638], [3.943, 6.858, 6.314], [9.89, 1.229, 9.774], [7.516, 4.09, 8.727], [9.514, 8.46, 12.452], [2.828, 7.73, 5.501], [3.059, 2.506, 7.329], [2.815, 0.906, 7.559], [8.581, 1.56, 14.005], [8.541, 6.46, 14.157], [10.779, 2.018, 16.9], [9.911, 8.026, 18.987], [0.946, 10.14, 18.014], [1.233, 5.683, 22.242], [6.549, 2.985, 19.026], [10.004, 4.005, 17.203], [2.72, 9.276, 17.236], [2.984, 8.347, 21.137], [8.232, 5.684, 22.242], [1.196, 7.803, 16.992], [6.59, 8.115, 19.026], [8.234, 6.936, 20.658], [10.143, 4.045, 15.076], [9.982, 8.347, 21.14], [6.216, 5.758, 17.963], [8.231, 4.212, 20.854], [6.479, 3.096, 21.144], [1.232, 9.462, 20.854], [9.981, 4.536, 22.669], [8.234, 0.431, 22.248], [8.23, 1.685, 20.666], [4.214, 7.91, 13.422], [1.232, 0.43, 22.248], [6.487, 9.784, 22.669], [2.982, 4.533, 22.672], [8.261, 6.695, 18.449], [1.475, 6.213, 13.79], [8.235, 9.464, 20.851], [10.035, 5.514, 18.752], [4.788, 7.076, 18.527], [7.127, 0.345, 15.765], [6.477, 1.728, 22.62], [8.837, 0.019, 17.713], [2.98, 6.976, 22.61], [1.328, 6.501, 18.506], [6.482, 6.978, 22.612], [4.731, 5.683, 22.24], [1.33, 1.504, 18.52], [4.729, 4.21, 20.852], [9.98, 9.782, 22.672], [9.984, 1.726, 22.62], [3.163, 4.203, 16.719], [6.639, 9.294, 13.759], [9.378, 0.943, 15.772], [2.98, 1.723, 22.623], [6.746, 4.104, 16.814], [6.48, 4.538, 22.666], [4.731, 1.822, 18.567], [8.417, 5.238, 16.979], [8.235, 8.018, 16.92], [2.98, 3.093, 21.147], [1.232, 6.935, 20.657], [4.732, 6.936, 20.657], [2.985, 9.781, 22.667], [2.896, 2.899, 18.918], [9.985, 6.976, 22.614], [6.272, 0.494, 18.439], [2.928, 8.097, 19.036], [1.232, 1.683, 20.665], [4.729, 8.544, 17.103], [0.622, 1.273, 14.482], [9.98, 3.095, 21.146], [3.421, 6.04, 13.528], [4.729, 1.684, 20.665], [6.485, 8.347, 21.138], [3.787, 5.393, 15.316], [4.734, 0.43, 22.247], [4.737, 9.463, 20.854], [9.952, 2.69, 19.052], [8.049, 1.571, 18.648], [1.232, 4.21, 20.855], [6.75, 0.928, 13.98], [5.37, 5.398, 12.938], [7.135, 5.325, 13.556], [1.298, 4.863, 17.124], [9.967, 4.678, 12.538], [3.164, 1.244, 13.559], [9.784, 9.509, 15.451], [2.555, 10.339, 15.602], [6.724, 9.419, 17.25], [8.587, 8.467, 14.173], [4.919, 3.14, 17.038], [10.037, 8.969, 17.347], [10.297, 5.624, 14.091], [10.212, 2.728, 13.376], [3.279, 0.486, 18.221], [8.23, 2.621, 16.911], [5.231, 3.976, 11.763], [3.297, 4.38, 12.002], [3.351, 1.949, 11.035], [3.328, 5.698, 18.229]]}, "run_times": ["melt and quench of 2 cells with the learned potential PET-MAD, 64 runs (164 atoms): 2,582 to 6,351 s each on 4 vCPUs (AMD EPYC, Intel Xeon).", "r²SCAN relaxation, 127 runs (164 atoms): 113 to 1,102 s each on 16 vCPUs (AMD EPYC, Intel Xeon).", "HSE06 single point, 4 runs (164 atoms): 692 to 893 s each on 16 vCPUs (AMD EPYC, Intel Xeon)."]}